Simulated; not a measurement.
{"formula": "CsTlW2O8", "space_group": "P-3m1", "property": "relaxed structure and formation energy", "method": {"name": "r²SCAN", "program": "our DFT code", "known_error": "On oxides and halides in our tests, it missed measured formation enthalpies by 0.07 eV per atom and volumes by 1% on average. Its competing phases and elements may have used any of our builds. Put on one zero, their energies agreed within 0.13 meV per atom in nine of ten, but about one magnetic run in fifty ended in another state."}, "notes": ["The values with spin–orbit coupling rest on a further run, with no atom moved. All the others leave it out. In our tests on six compounds, our DFT code and VASP differed by 0.01 eV per atom on average in the coupling's effect on the formation energy.", "The hull is built from a list of measured and predicted phases of these elements, in the same method. Most of those were relaxed by a learned potential and then loosely by DFT, which in a few left the potential's cell as it was.", "In our tests the cohesive energies of 22 transition metals missed by 0.4 eV per atom on average, and a compound carries its elements' errors in proportion.", "Without spin–orbit coupling, which lowers free atoms of Tl, Pb, Bi and Po, the cohesive energy is too high.", "A label such as O1 counts that element's sites, in the structure's order.", "The formation energy is relative to bcc Cs, hcp Tl, bcc W and O₂ molecules.", "Our list of phases has no other structure of this formula, so none was compared.", "In a wide-gap oxide of Ti, V, Nb, Ta, Mo or W, the gap in r²SCAN is typically 0 to 15% below the measured edge of absorption, by our tests."], "structure": {"cell": {"a": 5.98, "c": 8.172}, "sites": [["Cs", "1a", 0, 0, 0], ["Tl", "1b", 0, 0, 0.5], ["W", "2d", "1/3", "2/3", 0.2678], ["O", "2d", "1/3", "2/3", 0.0553], ["O", "6i", 0.1689, 0.8311, 0.3345]], "relaxed_in": "r²SCAN", "before_relaxation": {"source": "a calculated one from the Open Quantum Materials Database", "space_group": "P-3m1", "cell": {"a": 5.932, "c": 7.915}, "sites": [["Cs", "1a", 0, 0, 0], ["Tl", "1b", 0, 0, 0.5], ["W", "2d", "1/3", "2/3", 0.254], ["O", "2d", "1/3", "2/3", 0.0316], ["O", "6i", 0.1668, 0.8332, 0.3246]]}}, "values": {"formation_energy_eV_per_atom": -1.997, "energy_above_hull_meV_per_atom": 66, "cohesive_energy_eV_per_atom": 5.45, "band_gap_eV": 3.8, "gap_is_direct": true, "least_direct_gap_eV": 3.8, "density_g_per_cm3": 5.46, "volume_Å3_per_atom": 21.09, "magnetic_order": "none", "formation_energy_with_spin_orbit_eV_per_atom": -1.978, "band_gap_with_spin_orbit_eV": 3.81, "least_direct_gap_with_spin_orbit_eV": 3.81, "dimensions_of_bonding": 3, "is_polar": false, "nearest_neighbours_Å": {"W–O": 1.74, "Tl–O": 2.21, "Cs–O": 3.25}, "neighbours": {"Cs": "12 O (6 at 3.25 and 6 at 3.48 Å)", "Tl": "6 O at 2.21 Å [TlO₆ octahedron, angles 86 to 94°]", "W": "4 O (1 at 1.74 and 3 at 1.79 Å) [WO₄ tetrahedron]", "O1": "1 W at 1.74 Å and 3 Cs at 3.48 Å", "O2": "1 W at 1.79 Å, 1 Tl at 2.21 Å (W–O–Tl 160°) and 1 Cs at 3.25 Å"}, "shortest_distances_of_other_pairs_Å": {"Tl–W": 3.94}, "lowest_mixture_of_other_formulas": [{"formula": "Cs6W11O36", "space_group": "R-3c", "share_of_atoms": 0.736, "formation_energy_eV_per_atom": -2.405}, {"formula": "Tl6WO12", "space_group": "R-3", "share_of_atoms": 0.264, "formation_energy_eV_per_atom": -1.108, "structure_is_from": "the Materials Project"}], "energy_above_that_mixture_meV_per_atom": 66}, "notes_on_the_results": {"notes": ["DFT reaches this structure both by itself and after a learned potential has taken the relaxation's first steps. No distortion of lower symmetry was looked for, except any that an order of spins or orbitals brings, so the crystal may be unstable against one.", "Through its 6 O, Tl shares corners with 6 W. Through its 4 O, W shares corners with 3 Tl. That count leaves out Cs.", "No moments survive from a start with parallel spins.", "The band gap is direct, at A. The valence bands are as high at M, to within 0.01 eV."]}, "run_times": {"relaxation_and_ground_state": ["The learned potential PET-MAD, first guess at the structure, which DFT may not use (12 atoms): 10 s on 4 vCPUs (AMD EPYC).", "Our DFT code, r²SCAN single point, 4 runs (12 atoms): from 4 s (36 k-points) to 15 s (240 k-points) on 4 vCPUs, summing to 29 s.", "Our DFT code, r²SCAN relaxation, 2 runs (12 atoms, 36 k-points, 6 steps): 7 to 15 s each on 4 vCPUs.", "Our DFT code, r²SCAN single point with band energies, 3 runs (12 atoms, 36 k-points): from 4 s (bands at 6 k-points) to 13 s (bands at 29 k-points) on 4 vCPUs, summing to 25 s.", "Our DFT code, r²SCAN+SOC single point with band energies (12 atoms, 36 k-points, bands at 8 k-points): 3 s on 16 vCPUs (AMD EPYC).", "Together these used 6.5 vCPU-minutes."]}}